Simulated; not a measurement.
{"formula": "CuAu3Al", "space_group": "C2/m", "property": "orbital make-up of the electronic states", "method": {"name": "r²SCAN, with Löwdin's projections of the states", "program": "our DFT code", "known_error": "In our tests on 61 crystals, our DFT code and VASP agreed within 0.05 eV on a centre and 1 point on a share nine times in ten, but another choice of orbitals often changes a share by 10 to 60% of itself, and typically moves a centre by 0.1 eV, or by 0.3 for an early metal's d and 0.7 for a metal's p."}, "notes": ["Our DFT code projects the states on free atoms' orbitals, made orthogonal by Löwdin's method, and our own script averages over energy, so counts and shares are approximate.", "A shell's centre is the mean energy of the middle 80% of its filled states, over all its element's atoms, and its marks are the means around their 10% and 90% points. Its count includes its share of the bonds, so a formally empty shell has one too.", "Energies are from the Fermi level, and states are counted down to −12 eV, or −17 for Al 3p. A shell may have gaps between its marks, so its centre is a mean and needn't be a level. Weight in a distant band can pull a mark far out, and the centre too.", "Densities of states are of both spins, and are converged to about 5%, except beside narrow peaks and in dips. Those at the Fermi level are averaged over about 0.1 eV, so beside a steep edge they take in its tail.", "These states are calculated without spin–orbit coupling, which would split Au 5d."], "caution": "Some of these results are doubtful; see the notes after them.", "structure": {"cell": {"a": 13.937, "b": 4.246, "c": 5.485, "beta": 98.03}, "sites": [["Cu", "4i", 0.2113, 0, 0.1703], ["Au", "4i", 0.0288, 0, 0.2593], ["Au", "4i", 0.1807, 0, 0.6773], ["Au", "4i", 0.3962, 0, 0.0591], ["Al", "4i", 0.3633, 0, 0.5804]], "relaxed_in": "r²SCAN", "starting_structure": "a calculated one from the Alexandria database"}, "values": {"filled_shells": {"Cu 3d": {"electrons_per_atom": 9.8, "centre_eV": -2.77, "lower_mark_eV": -4.6, "upper_mark_eV": -2.0}, "Au 5d": {"electrons_per_atom": 9.7, "centre_eV": -5.04, "lower_mark_eV": -6.8, "upper_mark_eV": -2.9}, "Al 3p": {"electrons_per_atom": 2.5, "centre_eV": -4.36, "lower_mark_eV": -7.9, "upper_mark_eV": -0.6}}, "states_at_the_fermi_level_per_eV_per_atom": 0.29, "mean_states_per_eV_per_atom_in_ranges_from_the_fermi_level": {"−1.5 to 0 eV": 0.32, "−0.3 to 0 eV": 0.29, "0 to 0.3 eV": 0.27, "0 to 1.5 eV": 0.25}, "shares_at_the_fermi_level_percent": {"Al 3p": 30, "Au 5d": 17, "Cu 3d": 8, "the rest": 45}, "states_at_the_fermi_level_per_eV_per_atom_of_its_element": {"Cu 3d": 0.12, "Au 5d": 0.082, "Al 3p": 0.43}}, "ground_state": {"method": "r²SCAN", "program": "our DFT code", "energy_above_hull_meV_per_atom": 37, "magnetic_order": "none"}, "notes_on_the_results": {"notes": ["Within 1.5 eV of the Fermi level the density of states, per eV and atom and averaged over about 0.1 eV, is highest (0.39) at the lower end of that range. Within 1.5 eV of the Fermi level it is lowest (0.22) at +0.45 eV.", "The rest of the states lies in shells that aren't named, such as most elements' outer s, or in no orbital, as between the atoms. At the Fermi level it is so large that the named shells are a poor description. Most metals' empty p shells aren't projected on, so their neighbours' counts and shares take in part of that weight.", "The remaining notes are on the crystal's structure and ground state.", "The crystal's relaxation began in space group P-1 with 10 atoms in the primitive cell, and ended within 0.03 Å of the higher symmetry of space group C2/m.", "Another structure of this formula, one from Alexandria in space group Cmcm, lies 37 meV per atom below the crystal."]}, "run_times": {"this_property": ["Our DFT code, r²SCAN single point with density of states (10 atoms, 315 k-points, 1,920-point k-mesh for the density of states): 47 s on 16 vCPUs (AMD EPYC)."]}}